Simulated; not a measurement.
{"formula": "Y6MoO12", "space_group": "R-3", "property": "point defect", "of": {"defect": "Mo vacancy"}, "method": {"name": "r²SCAN supercell at one k-point, searched from several starting structures in PBEsol, corrected for its size, and set against HSE06's band edges", "program": "VASP 6.6.1, with our DFT code for the band edges and the permittivity, and pydefect 0.10.1 for the correction", "known_error": "This sort of defect wasn't checked systematically, but donors' levels deeper than 0.1 eV were 0.4 eV from measured ones on average, and anion vacancies' 0.6 eV; formation energies were 0.5 eV off for Schottky and Frenkel pairs, nearly all in halides, and a like calculation of neutral oxygen vacancies was 0.8 eV off."}, "notes": ["Charges from +4 to −6 were calculated, in a supercell of 76 atoms whose images lie 9.8 Å apart. There, at one mean-value k-point, away from Γ, VASP relaxed 80 defect structures with PBEsol, and then, with r²SCAN, the best at each charge that the defect held. A relaxation stops, often at its first step in the second functional, once it is predicted to gain under 4 meV more in the first or 8 meV in the second, and that gain is counted. One that runs out of steps may have up to 50 meV left. The size correction (after Kumagai and Oba) uses a static permittivity of 18 to 32 by axis.", "Only the nearest neighbours are listed, so longer bonds may be left out.", "The remaining notes are on the crystal's structure and ground state.", "The gap in r²SCAN is typically 20 to 30% too narrow, by our tests."], "caution": "Some of these results are doubtful; see the notes after them.", "structure": {"cell": {"a": 9.75, "c": 9.326}, "sites": [["Y", "18f", 0.0424, 0.2551, 0.6439], ["Mo", "3a", 0, 0, 0], ["O", "18f", 0.032, 0.2235, 0.4003], ["O", "18f", 0.038, 0.1828, 0.8879]], "relaxed_in": "r²SCAN", "starting_structure": "a calculated one from the Materials Cloud three-dimensional crystals database, as copied in the data set Massive Atomic Diversity"}, "values": {"stable_charges": null, "transition_levels": null, "formation_energy_with_fermi_level_at_valence_band_top_eV": null, "formation_energy_with_fermi_level_in_mid_gap_eV": null}, "ground_state": {"method": "r²SCAN", "program": "our DFT code", "energy_above_hull_meV_per_atom": 0, "magnetic_order": "none"}, "notes_on_the_results": {"notes": ["The band edges are HSE06's, by our DFT code, 3.6 eV apart. Aligned by the mean electrostatic potential, HSE06's valence-band top lies 0.75 eV below r²SCAN's, and its conduction-band bottom 0.26 eV above r²SCAN's, whose gap is 2.64 eV with the supercell's settings. Unless it is said below, a deep level stays put while those edges move, so its depth changes by that edge's shift.", "The defect's levels aren't settled, since at a charge of −3 a run didn't finish or didn't settle.", "The study goes on without counting those runs of the defect, so none of the numbers below is settled. As the Fermi level rises through the gap, the defect's charge goes from +4 to +3, then +2, then −1, then −2, then −3, then −6. (+4/+3) lies 0.52 eV above the valence-band top and 3.12 eV below the conduction-band bottom. (+3/+2) lies 1.44 eV above the valence-band top and 2.20 eV below the conduction-band bottom. (+2/−1) lies 1.73 eV above the valence-band top and 1.91 eV below the conduction-band bottom. It takes more than one electron at once (negative U), and there the charge +1 lies 0.00 eV higher and 0 lies 0.22 eV higher. (−1/−2) lies 1.75 eV above the valence-band top and 1.89 eV below the conduction-band bottom. (−2/−3) lies 2.14 eV above the valence-band top and 1.50 eV below the conduction-band bottom. (−3/−6) lies 2.14 eV above the valence-band top and 1.50 eV below the conduction-band bottom. It takes more than one electron at once (negative U), and there the charge −4 lies 0.32 eV higher and −5 lies 0.32 eV higher with its hole self-trapped (and its self-interaction taken out).", "At a charge of −6, its 6 nearest O (at first 1.93 Å away) move about 0.5 Å outwards. At a charge of −3, with one unpaired electron and 90% of the atoms' spin on two O, its 6 nearest O (at first 1.93 Å away) move by up to 0.6 Å outwards and 0.1 Å inwards, and two O have formed a bond of 1.36 Å. At a charge of −2, one O atom nearby moves 1.8 Å, into the empty site, and then has 2 O at 1.48 Å. At a charge of −1, with one unpaired electron and 71% of the atoms' spin on two O, one O atom nearby moves 2.0 Å, into the empty site, and then has 2 O at 1.42 to 1.47 Å. At a charge of +2, one O atom nearby moves 1.3 Å, and then has 2 O at 1.46 to 1.49 Å, while one other O atom moves 1.3 Å, and 6 atoms have between them formed 4 O–O bonds of 1.46 to 1.49 Å.", "Formation energy, not settled: 8.31 eV with the Fermi level in mid-gap (3.05 eV at the valence-band top and −1.35 eV at the conduction-band bottom), under the conditions of growth that favour the defect most, with a chemical potential, counted from the element at 0 K, of −6.26 eV for Mo, in equilibrium with O₂ gas at 1000 K and 1 bar and solid Y₂O₃ from the Materials Project. Under the conditions that favour it least, it costs 4.34 eV more. Where the energy is below zero, the defect would form until it had moved the Fermi level.", "At a charge of −5 the defect can capture an electron from the conduction-band bottom, which frees 1.83 eV. Its luminescence isn't settled, since its levels aren't, so these numbers are only for information. The atoms then move, by 2.1 amu^½ Å in mass-weighted distance, and give 1.08 eV to phonons, so the emission peaks at 0.75 eV. Of that relaxation, 0.50 eV is the correction for the cell's size, mostly for the ions' polarisation beyond it. The motion and its forces are only those within the cell. By the forces that set off that motion, the phonons' mean energy is 49 meV, and so the Huang–Rhys factor is 22. That makes the band 0.54 eV wide at half its height in the cold, and 0.63 eV at 300 K. The two states' parabolas cross 0.13 eV up, which is the classical barrier to capture without light. Any error in HSE06's gap passes into these energies. This capture is at the level (−5/−6), 1.82 eV above the valence-band top and 1.83 eV below the conduction-band bottom. That isn't among the levels above, since the state at a charge of −5 misses being stable by 0.32 eV where it comes nearest. In that state the hole traps itself. 71% of its orbital is on one O. The O's 3 bonds to Y, of 2.13 to 2.30 Å, lengthen by between 0.11 and 0.16 Å.", "At a charge of −2, −3 and −4 at least one starting structure didn't settle, or rearranged the whole cell, and is left out. At a charge of −4 or above, the vacancy's holes can bond the anions around it in many ways. So further starting structures brought those anions together, or moved one towards the empty site. The most promising new structures, if any, were also relaxed in r²SCAN, and count where it finds them clearly lower. A still lower one isn't ruled out. At a charge of −6 the correction for the cell's size is 3.5 eV. It takes the charge as a point, and hasn't been tested here at so high a charge, so what rests on that state is less sure than usual."]}, "run_times": {"this_property": ["Our DFT code, r²SCAN single point (19 atoms, 54 k-points): 7 s on 4 vCPUs (Intel Xeon 6975P-C).", "Our DFT code, HSE06 single point with band energies (19 atoms, 54 k-points, bands at 5 k-points): 1.8 min on 16 vCPUs (AMD EPYC).", "Our DFT code, r²SCAN single point with band energies (19 atoms, 100 k-points, bands at 4 k-points): 10 s on 4 vCPUs (Intel Xeon Platinum 8488C).", "Our DFT code, r²SCAN DFPT Γ-point phonons, permittivity and Born charges with their ground state (19 atoms, 81 k-points, further k-points of its own for the field's response): 40 s on 16 vCPUs (AMD EPYC).", "pydefect, finite-size charge corrections, 93 runs: 1 to 4 s each on 4 vCPUs, summing to 3.4 min.", "Its runs, timed or not, include those on the perfect crystal, and any on an element, but not those behind its hull of competing phases."]}}